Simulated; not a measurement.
{"step": "RhF6* → RhF5* + F*", "covered_by": "F*, 10 in the cell, or 9.9 a nm²", "face": "Rh(111)", "about": "Part of a network of reactions for the thermal atomic layer deposition of Rh on itself. The slab was cut from the crystal at rev-vdW-DF2's lattice (a = 3.811 Å), and is 6.6 Å thick, with its lowest 50% of atoms held. In rev-vdW-DF2's tests of this slab with Cl, CO and an adatom, a finer k-mesh than the energies' moved an energy of adsorption by up to 0.01 eV (0.6%), a wider cell (where the site was the same) by 0.04 eV (2.1%), and more held layers by 0.06 eV (3.0%), where the percentages are of those energies' mean size. The clean slab has no moment in rev-vdW-DF2, but r²SCAN+rVV10 has a magnetic state that is 3 meV an atom lower, which isn't used.", "method": "Plane-wave PAW DFT in our DFT code. rev-vdW-DF2 made the structures and vibrations, from starts that learned potentials proposed, and r²SCAN+rVV10, optB88-vdW and RPBE are single points on those structures. optB88-vdW is close kin to rev-vdW-DF2, so their agreement shows little. RPBE has no dispersion, so it binds large fragments too weakly, to the slab and to each other. A star marks what is adsorbed. Energies are electronic, with no zero-point energy unless they say so. PET-MAD ran with D3 dispersion. The slab is Rh64, with its lowest 32 atoms held, in a cell of 1.01 nm² by 25 Å, with a dipole correction. Its k-mesh is 2×2 shifted for structures and 3×3 shifted for energies, which are extrapolated from a Gaussian smearing of 0.2 eV. Each energy had a search for lower electronic states. rev-vdW-DF2's also tested for a magnet, and the other methods have spin only where it found one. In a bond or a structure the slab's atoms are marked (s) and the layer's (l), and z is from the slab's highest atom under the layer alone. Atoms count as bonded within 1.22 times the sum of their covalent radii plus 0.1 Å, and hollows of different stacking aren't told apart. Wavenumbers are with the slab held still, so by the reduced mass the stretch of a bond to one of its atoms is too low, by up to about half where that atom is much the lighter. The layer is held still too, so the stretch of a heavy atom's bond to one of its light atoms can be several times too low. The layer's copies are spectators, and whatever the equation names is added to them. Every structure has that same count, which stay whole on the slab but are arranged anew, and its energy is taken against the layer alone, as its own search arranged it, which needn't be the lowest way. What is added can squeeze the spectators into the rest of a small cell, which can cost more than on a wide face at this coverage. Only a metal atom that is added, bare or in a complex, may bond to spectators, and not if one of its ligands is their like. Any other bond to one counts as another species, and so as another step. Whether such a layer would form, or last at a process's temperature, isn't tested here. Each reactant and product is at its lowest found, in a cell of its own with the whole layer. But RhF6* was sought by landing the free molecule, so a lower form may lie behind a barrier. A path may pass through such a form, and the values still count from the given one.", "the_layer_alone_in_rev-vdW-DF2": {"copies_by_their_bonds": {"F to 2 Rh": 4, "F to 1 Rh": 3, "F to 3 Rh": 3}}, "search": "The learned potential PET-MAD began 18 scans and 40 guesses with the bonds half made, tried tops in 112 further arrangements of the spectators, and refined the lowest. DFT tried 2 of its lowest paths, and a lower one may exist. Moves between sites, of the spectators too, are taken to be faster than the step.", "known_errors": ["Against 15 barriers of small molecules on Ru, Rh, Ir and NiAl, derived from measurements (three are those of functionals that match molecular beams, one of them RPBE), the mean absolute error was 0.41 eV (46% of the mean size) in rev-vdW-DF2, 0.50 (55%) in r²SCAN+rVV10, 0.35 (39%) in optB88-vdW and 0.16 (18%) in RPBE. On average rev-vdW-DF2 put the 7 from the gas 0.56 eV (77%) too low, the 5 splittings on the surface 0.29 eV (31%) too low and the 3 recombinations 0.28 eV (22%) too high. In rev-vdW-DF2, 29 differences between them of over 0.2 eV (0.87 on average) were 58% off, and 86% had the right sign. So rev-vdW-DF2 missed our pass mark (0.2 eV and 25%, with differences under 50% off and 85% right in sign). RPBE met it. Trends between faces are barely tested. No measured case had a halogen, a precursor or a large ligand, or was on Mo or a silicide.", "In all 26 whole reactions that were checked against tabulated enthalpies (of metal halides, carbonyls and RuO₄), all four methods put the way from the gaseous precursor to the film too far uphill, by a mean 1.6 to 1.9 eV a molecule (47% to 57% of the mean size). Their spread doesn't show this error, and how it's shared among the steps is unknown.", "That check is of clean faces. Among spectators only two values were checked, water's binding among O on Ru and CO's barrier to burning among O on Rh (with 0.44 of a layer, against the measured 0.5), and the mean absolute error was 0.18 eV (20% of the mean size) in rev-vdW-DF2, 0.33 (37%) in r²SCAN+rVV10, 0.18 (21%) in optB88-vdW and 0.27 (30%) in RPBE. These are too few for a pass.", "A lower arrangement may exist. A fragment that is no step's reactant has seldom had such a start.", "Of 161 random states and tops on covered faces, a search twice as long from another seed found one lower by over 0.1 eV for 29 (18%), by 1.12 eV at most, and only a higher one for 25. It found one for 1 of the 2 that had none.", "In 14 random cases with no spin in the narrower cells, VASP's r²SCAN+rVV10 gave the saddles' heights over their two ends within 0.008 eV of this program's on average (1.0% of their mean size), and 0.04 eV at worst."], "outcome": "The top is a saddle that was converged on DFT's forces, with a negative curvature along its mode. DFT relaxations from its two sides gave the structures before and after it. Those could stop at 0.05 eV/Å, so either may be a shelf and no true minimum.", "top_above_the_reactants_eV": {"covered": {"rev-vdW-DF2": 1.31, "r²SCAN+rVV10": 1.15, "optB88-vdW": 1.3, "RPBE": 1.47, "range": "0.32 eV, 24% of their mean size (0.16 eV without RPBE)"}, "clean": {"rev-vdW-DF2": 0.32, "r²SCAN+rVV10": 0.07, "optB88-vdW": 0.3, "RPBE": 0.77}}, "top_above_the_free_molecule_eV": {"covered": {"rev-vdW-DF2": -1.23, "optB88-vdW": -1.44, "RPBE": 0.54, "range": "1.98 eV, 185% of their mean size (0.21 eV without RPBE)", "signs": "differ, but only by RPBE's"}, "clean": {"rev-vdW-DF2": -3.76, "optB88-vdW": -4.01, "RPBE": -2.29}}, "rise_of_the_top_from_the_clean_face_eV": {"rev-vdW-DF2": 2.54, "r²SCAN+rVV10": 2.73, "optB88-vdW": 2.57, "RPBE": 2.83, "range": "0.29 eV, 11% of their mean size (0.19 eV without RPBE)", "signs": "agree"}, "rates": {"about": "By transition-state theory, at kT/h over the highest in free energy of the top and the two sides, with no tunnelling, diffusion or count of equivalent paths. Where two fragments meet, a constant is per site, and is to be multiplied by both coverages. The adsorbate's atoms vibrate harmonically on a rigid slab, with imaginary modes and those under 50 cm⁻¹ raised to that, which understates the entropy of what is loosely bound. They leave out the layer's own vibrations and the entropy of its arrangements. The products apart have no energy here, so no rise to them is counted.", "°C": [200, 300, 400], "forward": {"rev-vdW-DF2_zero_point_change_to_the_top_eV": -0.02, "rev-vdW-DF2_prefactor_over_the_top_at_300_°C_per_s": "7.5e+12", "log10_rate_constant_per_s": {"rev-vdW-DF2": [-0.9, 1.5, 3.2], "r²SCAN+rVV10": [0.8, 2.9, 4.4], "optB88-vdW": [-0.8, 1.6, 3.3], "RPBE": [-2.5, 0.2, 2.1], "range": [3.3, 2.7, 2.3], "range_without_RPBE": [1.7, 1.4, 1.2]}}, "from_the_gas": {"about": "Of an ideal gas that is trapped at every collision, and then either leaves or takes this step, on 15 sites a nm². It assumes a free way to where the path begins, which may be a ready hole in the layer, so the real chance may be orders of magnitude lower.", "collisions_per_site_and_s_at_10_Pa": [5500.0, 5000.0, 4600.0], "log10_chance_per_collision_if_the_way_in_is_free": {"rev-vdW-DF2": [0.0, 0.0, 0.0], "optB88-vdW": [0.0, 0.0, 0.0], "RPBE": [-10.1, -9.0, -8.1], "range": [10.1, 9.0, 8.1], "range_without_RPBE": [0.0, 0.0, 0.0]}}}, "in_rev-vdW-DF2": {"apart": {"RhF6*": "F to 1 Rh (×3)", "F*": "F to 1 Rh"}, "along_the_path": {"before": {"eV_against_the_top_on_the_structures_mesh": -0.95, "parting_Rh1–F3_Å": 2.0, "bonded": "F to 1 Rh (×3)"}, "top": {"eV_against_the_top_on_the_structures_mesh": 0.0, "parting_Rh1–F3_Å": 2.9, "bonded": "F to 1 Rh (×3)"}, "after": {"eV_against_the_top_on_the_structures_mesh": -0.31, "parting_Rh1–F3_Å": 3.44, "bonded": "F to 1 Rh (×4)"}}, "at_the_top": {"bonds_to_the_slab_Å": {"F3–Rh(s)": [1.93], "F4–Rh(s)": [2.04], "F7–Rh(s)": [2.04]}, "own_bonds_Å": {"Rh1–F2": 1.85, "Rh1–F4": 2.0, "Rh1–F5": 1.85, "Rh1–F6": 1.86, "Rh1–F7": 1.99}, "bader_charge_e": -1.12, "bader_charges_e": {"Rh1": 1.82, "F2": -0.44, "F3": -0.53, "F4": -0.55, "F5": -0.44, "F6": -0.44, "F7": -0.55}, "work_function_eV": {"the_layer_alone": 7.8, "with_it": 8.23}, "moment_of_the_cell_μB": 0.75, "wavenumbers_cm-1": "34i 56 62 84 104 134 139 151 177 185 227 240 254 324 347 452 465 477 604 634 647", "to_the_nearest_spectators_Å": ["F6–F(l) 2.47", "F4–F(l) 2.59", "F6–F(l) 2.67"], "structure_Å": "Rh1 0.00 0.00 3.33; F2 1.32 -0.12 4.62; F3 0.06 2.51 1.88; F4 1.45 0.25 1.99; F5 -1.35 -0.05 4.60; F6 -0.06 -1.75 2.69; F7 -1.43 0.29 1.97; Rh(s) 0.16 2.41 -0.04; Rh(s) 1.48 0.09 -0.04; Rh(s) -1.17 0.08 -0.04; F(l) 1.63 -3.06 1.47; F(l) 3.58 -1.16 1.59; F(l) -2.44 -2.61 1.83"}}, "notes": ["The two faces' tops are bound in unlike ways, so their difference includes a change of path."], "doubts": ["The barrier to getting through the layer from the gas has no estimate here, and may be what limits this step.", "Some of these results are doubtful; see the notes after them."], "notes_on_the_results": {"doubts": ["RhF6* has a moment, but r²SCAN+rVV10 would make the whole slab a magnet. So that method ran without spin, and its energy includes rev-vdW-DF2's change with spin, of -0.11 eV.", "RhF6* on the clean face has a moment, but r²SCAN+rVV10 would make the whole slab a magnet. So that method ran without spin, and its energy includes rev-vdW-DF2's change with spin, of -0.07 eV.", "The top has a moment, but r²SCAN+rVV10 would make the whole slab a magnet. So that method ran without spin, and its energy includes rev-vdW-DF2's change with spin, of -0.04 eV."]}, "run_times": ["a search for a fragment's layers with the learned potential PET-MAD (88 atoms): 1,709 s on 16 vCPUs (AMD EPYC).", "anneals by molecular dynamics, and relaxations with a learned potential, and not DFT (74 atoms): 104 s on one shared H100.", "relaxations with a learned potential, and not DFT (74 atoms): 1 s on one shared H100.", "rev-vdW-DF2 relaxation of a slab in our DFT code, 4 runs (74 atoms): 43 to 80 s each on 16 vCPUs (AMD EPYC).", "rev-vdW-DF2 single point on a slab in our DFT code, with a search for lower electronic states, 5 runs (74 to 81 atoms): 21 to 682 s each on 16 vCPUs (AMD EPYC, Intel Xeon).", "a search for a fragment's poses with the learned potential PET-MAD (71 atoms): 843 s on 16 vCPUs (AMD EPYC).", "a search for a step's saddles with the learned potential PET-MAD, 2 runs (71 to 81 atoms): 796 to 2,038 s each on 16 vCPUs (AMD EPYC, Intel Xeon).", "a search for a fragment's poses among spectators with the learned potential PET-MAD (81 atoms): 410 s on 16 vCPUs (AMD EPYC).", "rev-vdW-DF2 search for a saddle and its ends in our DFT code, with the learned potential PET-MAD choosing the steps (81 atoms): 1,725 s on 16 vCPUs (Intel Xeon).", "r²SCAN+rVV10 single point on a slab in our DFT code, with a search for lower electronic states, 2 runs (74 to 81 atoms): 205 to 402 s each on 16 vCPUs (AMD EPYC, Intel Xeon).", "optB88-vdW single point on a slab in our DFT code, with a search for lower electronic states, 2 runs (74 to 81 atoms): 104 to 309 s each on 16 vCPUs (AMD EPYC, Intel Xeon).", "RPBE single point on a slab in our DFT code, with a search for lower electronic states, 2 runs (74 to 81 atoms): 83 to 269 s each on 16 vCPUs (AMD EPYC, Intel Xeon).", "rev-vdW-DF2 force constants of an adsorbate by finite differences in our DFT code, 2 runs (81 atoms): 483 to 1,341 s each on 16 vCPUs (AMD EPYC, Intel Xeon)."]}